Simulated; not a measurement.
{"formula": "Ca3As2P", "space_group": "P-62m", "property": "Seebeck coefficient against doping and temperature", "of": {"carriers": "electrons"}, "method": {"name": "Boltzmann equation at a constant relaxation time, on HSE06's bands with spin–orbit coupling, as our own script fitted them to its levels and r²SCAN's", "program": "The DFT code and BoltzTraP2 26.3.1", "known_error": "In our tests on five undoped semimetals at 300 K, it had the wrong sign in two, and missed the measured coefficients by 8 to 79 μV/K, while it gave another, Fe₂VAl, a false gap of about 1 eV. In later tests with the DFT code on ScAs and WSi₂, whose bands overlap by over 1 eV, it had the right signs, and missed their small coefficients by up to 7 μV/K. In our tests on 16 doped crystals with gaps under 1 eV in r²SCAN, it missed 66 measured coefficients by 20 μV/K in the median, and nine in ten by under 70."}, "notes": ["BoltzTraP2 interpolated the bands from 270 k-points that symmetry leaves distinct, and misses further points near the edges by about 1 meV.", "The undoped values hang on the gap, and the coefficient above all on the assumption that electrons and holes have the same relaxation time. At 300 K they hold only for a perfect crystal, since a real one's defects can outnumber so few carriers.", "Each mass is that of one parabolic band with as many electrons and the same conductivity or Seebeck coefficient. Those are of the electrons alone, and count the undoped crystal's own among them.", "While one sign of carrier conducts, the coefficient depends on how the relaxation time changes with energy, and not on its length. The second set of values has scattering in proportion to the density of states, which in doped crystals missed measurements by more, nearly always falling short, and sometimes had the wrong sign.", "Doping only moves the Fermi level in the static crystal's bands, which is crude at 10²¹ per cm³. Phonon drag and polarons are left out, and whether the crystal can be so doped or so heated isn't calculated."], "caution": "Some of these results are doubtful; see the notes after them.", "structure": {"cell": {"a": 7.751, "c": 5.824}, "sites": [["Ca", "3f", 0.3063, 0, 0], ["Ca", "3g", 0.6519, 0, 0.5], ["As", "4h", "1/3", "2/3", 0.2181], ["P", "2e", 0, 0, 0.3051]], "relaxed_in": "r²SCAN+rVV10", "starting_structure": "a calculated one, made by putting other elements into a structure from the Materials Project or the Crystallography Open Database and relaxing it with the learned potential PET-OMat"}, "values": {"net_doping_per_cm3": [1e+18, 1e+19, 1e+20, 1e+21], "seebeck_coefficient_microvolt_per_K": {"300 K": [-444, -253, -106, -26], "600 K": [-398, -355, -180, -49], "900 K": [-245, -328, -226, -70]}, "seebeck_coefficient_with_scattering_by_density_of_states_microvolt_per_K": {"300 K": [-376, -188, -54, -14], "600 K": [-275, -280, -119, -32], "900 K": [-139, -239, -168, -49]}, "seebeck_coefficient_by_axis_microvolt_per_K": {"a": {"300 K": [-421, -230, -77, -29], "600 K": [199, -269, -126, -35], "900 K": [307, 164, -149, -58]}, "c": {"300 K": [-445, -255, -107, -26], "600 K": [-461, -359, -182, -49], "900 K": [-343, -364, -228, -70]}}, "conductivity_over_relaxation_time_1e18_per_ohm_m_s": {"300 K": [0.16, 1.6, 15, 120], "600 K": [0.26, 1.5, 14, 120], "900 K": [1.2, 2.0, 14, 110]}, "conductivity_over_relaxation_time_by_axis_1e18_per_ohm_m_s": {"a": {"300 K": [0.012, 0.11, 0.85, 2.5], "600 K": [0.037, 0.086, 0.65, 2.3], "900 K": [0.28, 0.2, 0.52, 2.2]}, "c": {"300 K": [0.46, 4.6, 44, 350], "600 K": [0.7, 4.4, 42, 340], "900 K": [3.1, 5.5, 40, 340]}}, "undoped_seebeck_coefficient_microvolt_per_K": {"300 K": -411, "600 K": -275, "900 K": -225}, "undoped_seebeck_coefficient_with_scattering_by_density_of_states_microvolt_per_K": {"300 K": -210, "600 K": -127, "900 K": -120}, "undoped_seebeck_coefficient_by_axis_microvolt_per_K": {"a": {"300 K": 496, "600 K": 352, "900 K": 316}, "c": {"300 K": -620, "600 K": -409, "900 K": -333}}, "undoped_conductivity_over_relaxation_time_1e18_per_ohm_m_s": {"300 K": 0.0017, "600 K": 0.18, "900 K": 1.2}, "undoped_conductivity_over_relaxation_time_by_axis_1e18_per_ohm_m_s": {"a": {"300 K": 0.00046, "600 K": 0.048, "900 K": 0.29}, "c": {"300 K": 0.004, "600 K": 0.45, "900 K": 2.9}}, "undoped_carriers_of_each_sign_per_cm3": {"300 K": 7500000000000000.0, "600 K": 8.9e+17, "900 K": 6.2e+18}, "fermi_level_above_the_conduction_band_bottom_eV": {"300 K": [-0.07, 0.0, 0.1, 0.39], "600 K": [-0.17, -0.07, 0.07, 0.39], "900 K": [-0.2, -0.15, 0.03, 0.38]}, "conductivity_mass_in_electron_masses": {"300 K": [0.17, 0.18, 0.19, 0.24], "600 K": [0.19, 0.19, 0.2, 0.24], "900 K": [0.2, 0.2, 0.21, 0.25]}, "seebeck_mass_in_electron_masses": {"300 K": [0.68, 0.7, 0.83, 0.86], "600 K": [0.81, 0.81, 0.87, 0.83], "900 K": [0.85, 0.85, 0.87, 0.8]}, "highest_power_factor_over_relaxation_time_1e10_W_per_m_K2_s": {"300 K": 18, "600 K": 50, "900 K": 83}, "doping_at_that_power_factor_per_cm3": {"300 K": 2e+20, "600 K": 2e+20, "900 K": 3e+20}, "seebeck_coefficient_at_that_power_factor_microvolt_per_K": {"300 K": -80, "600 K": -132, "900 K": -150}, "with_a_coefficient_of_at_least_100_microvolt_per_K": {"highest_power_factor_over_relaxation_time_1e10_W_per_m_K2_s": {"300 K": 17}, "doping_at_that_power_factor_per_cm3": {"300 K": 1e+20}, "seebeck_coefficient_at_that_power_factor_microvolt_per_K": {"300 K": -101}}, "gap_of_these_bands_eV": 0.37}, "ground_state": {"method": "r²SCAN+rVV10", "program": "dft", "energy_above_hull_meV_per_atom": 0, "magnetic_order": "none"}, "notes_on_the_results": {"notes": ["The bands are r²SCAN's, corrected by a fit to HSE06's own levels at 36 k-points. Near the edges the fit misses a point that is left out of it by about 2 meV, on average.", "The bands have a gap of 0.37 eV, against a gap of 0.08 eV in r²SCAN with spin–orbit coupling. HSE06 was made self-consistent on a thin k-mesh, which can widen a narrow gap by about 0.05 eV.", "Within 0.3 eV of their bottom, the conduction bands have minima at A (one valley) and at H (2 valleys, in one spin–orbit branch, 0.28 eV higher). Valleys with a barrier of under 15 meV between them count as one. Where the coupling parts the spins, a valley that is named for a point may lie beside it.", "The undoped crystal's own electrons and holes change the coefficient by 10 μV/K or more up to 10¹⁸ per cm³ at 600 K and up to 10¹⁹ at 900 K, and the second set's often at heavier doping and lower temperature too. Those values hang on the gap, and on giving electrons and holes the same relaxation time.", "The values without an axis are for grains of all orientations side by side. It can conduct under 5% as well in the plane of a and b as it does at best, so the coefficient there is of little use, and a few carriers of the other sign can set it.", "The highest power factor is sought among the dopings of 10¹⁷ to 10²¹ per cm³ that give the coefficient the carriers' own sign, and leave the Fermi level within 0.5 eV of the gap. At 300 K its coefficient is under 100 μV/K in size, so the carriers' own conduction of heat would leave a poor thermoelectric.", "The remaining notes are on the crystal's structure and ground state.", "In r²SCAN+rVV10, a gap as narrow as this crystal's is often half the real one, or less."]}, "run_times": {"this_property": ["r²SCAN single point, 2 runs (12 atoms): 12 s (36 k-points) and 19 s (175 k-points) on 4 vCPUs (AMD EPYC).", "r²SCAN single point with band energies (12 atoms, 96 k-points, bands at 65 k-points): 15 s on 16 vCPUs (AMD EPYC).", "r²SCAN single point with band energies (12 atoms, 96 k-points, bands at 22 k-points): 24 s on 4 vCPUs (AMD EPYC).", "r²SCAN+SOC single point with band energies, 8 runs (12 atoms, 80 k-points): from 14 s (bands at 5 k-points) to 47 s (bands at 67 k-points) on 16 vCPUs, summing to 3.6 min.", "Gaussian-process model of a hybrid's correction to the bands, 3 runs: 1 to 2 s each on 4 vCPUs (AMD EPYC), summing to 5 s.", "HSE06+SOC single point with band energies, 3 runs (12 atoms, 3×3×3 k-mesh, light settings): from 2.6 min (bands at 9 k-points) to 3.6 min (bands at 12 k-points) on 32 vCPUs (Intel Xeon), summing to 8.9 min.", "BoltzTraP2, band interpolation and Boltzmann transport (12 atoms, 14 bands, 270 irreducible k-points): 12 s on 4 vCPUs (AMD EPYC).", "BoltzTraP2, band interpolation and search for valleys (12 atoms, 14 bands, 270 irreducible k-points): 8 s on 4 vCPUs (AMD EPYC).", "Together these used 5.9 vCPU-hours."]}}